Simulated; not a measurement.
{"formula": "TiTaSe4", "space_group": "P2/m", "property": "orbital make-up of the electronic states", "method": {"name": "r²SCAN+rVV10, with Löwdin's projections of the states", "program": "our DFT code", "known_error": "In our tests on 61 crystals, our DFT code and VASP agreed within 0.05 eV on a centre and 1 point on a share nine times in ten, but another choice of orbitals often changes a share by 10 to 60% of itself, and typically moves a centre by 0.1 eV, or by 0.3 for an early metal's d and 0.7 for a metal's p."}, "notes": ["Our DFT code projects the states on free atoms' orbitals, made orthogonal by Löwdin's method, and our own script averages over energy, so counts and shares are approximate.", "A shell's centre is the mean energy of the middle 80% of its filled states, over all its element's atoms, and its marks are the means around their 10% and 90% points. Its count includes its share of the bonds, so a formally empty shell has one too.", "Energies are from the Fermi level, and states are counted down to −17 eV. A shell may have gaps between its marks, so its centre is a mean and needn't be a level. Weight in a distant band can pull a mark far out, and the centre too.", "Densities of states are of both spins, and are converged to about 5%, except beside narrow peaks and in dips. Those at the Fermi level are averaged over about 0.1 eV, so beside a steep edge they take in its tail.", "The rest of the states lies in shells that aren't named, such as most elements' outer s, or in no orbital, as between the atoms. Most metals' empty p shells aren't projected on, so their neighbours' counts and shares take in part of that weight.", "These states are calculated without spin–orbit coupling, which would split Se 4p and Ta 5d."], "structure": {"cell": {"a": 6.097, "b": 3.512, "c": 6.664, "beta": 107.49}, "sites": [["Ti", "1a", 0, 0, 0], ["Ta", "1e", 0.5, 0.5, 0], ["Se", "2m", 0.248, 0, 0.7494], ["Se", "2n", 0.2458, 0.5, 0.2462]], "relaxed_in": "r²SCAN+rVV10", "starting_structure": "a calculated one from the Alexandria database"}, "values": {"filled_shells": {"Ti 3d": {"electrons_per_atom": 2.7, "centre_eV": -3.0, "lower_mark_eV": null, "upper_mark_eV": -0.6}, "Ta 5d": {"electrons_per_atom": 3.8, "centre_eV": null, "lower_mark_eV": null, "upper_mark_eV": -0.8}, "Se 4p": {"electrons_per_atom": 4.4, "centre_eV": -3.44, "lower_mark_eV": -5.3, "upper_mark_eV": -1.6}}, "states_at_the_fermi_level_per_eV_per_atom": 0.37, "mean_states_per_eV_per_atom_in_ranges_from_the_fermi_level": {"−1.5 to 0 eV": 0.25, "−0.3 to 0 eV": 0.38, "0 to 0.3 eV": 0.51, "0 to 1.5 eV": 0.69}, "shares_at_the_fermi_level_percent": {"Ti 3d": 38, "Ta 5d": 36, "Se 4p": 22, "the rest": 4}, "states_at_the_fermi_level_per_eV_per_atom_of_its_element": {"Ti 3d": 0.85, "Ta 5d": 0.81, "Se 4p": 0.12}}, "ground_state": {"method": "r²SCAN+rVV10", "program": "our DFT code", "energy_above_hull_meV_per_atom": 10, "magnetic_order": "none"}, "notes_on_the_results": {"notes": ["Part of Ta 5d lies far down, among the s bands, which pull its lower mark down to −9.5 eV, and can pull its centre too, which comes out at −3.73 eV, so neither is given as a value.", "Part of Ti 3d lies far down, among the s bands, which pull its lower mark down to −7.3 eV, so that isn't given as a value.", "Within 1.5 eV of the Fermi level the density of states, per eV and atom and averaged over about 0.1 eV, is highest (1.06) at +1.40 eV. Within 1.5 eV of the Fermi level it is lowest (0.12) at −0.75 eV.", "The remaining notes are on the crystal's structure and ground state.", "Another structure of this formula, one from the Materials Project in space group P2/m too but with its atoms arranged differently, lies 8 meV per atom below the crystal."]}, "run_times": {"this_property": ["Our DFT code, r²SCAN+rVV10 single point with density of states (6 atoms, 360 k-points, 2,508-point k-mesh for the density of states): 28 s on 16 vCPUs (AMD EPYC)."]}}